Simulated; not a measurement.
{"series": "The residual resistivity of IrSi (MnP type) with Si on sites of Ir", "what_changes": "their number", "about": "These values are gathered from the members' own records, and the series may have further members that aren't given here. A pair of members is compared in the methods that have both. The methods disagree on it if two put it in opposite orders, each by more than any stated margin, and it's otherwise too close to tell if one is within that margin. Signs are counted likewise. A percentage is null where the mean size is within the margin. Agreement between methods doesn't show that they're right.", "quantities": [{"quantity": "the residual resistivity, in µΩ·cm", "methods_and_checks": ["The Kubo–Greenwood formula on plane-wave DFT in VASP, with our own extrapolation from an added scattering rate η to none, in three random supercells of about 200 sites, with their atoms at rest after relaxations by a learned potential and then PBEsol. The cells' scatter leaves a value unsure by several per cent or more, in all the methods alike, so close members' order is unsure. We didn't calculate whether a crystal would hold so much disorder. We compared about 680 of our results with about 3 defects for each 100 sites, in PBEsol, with the dilute limit by another method and program, which they needn't match exactly. In hosts with ample carriers, about 530 defects with no spin gave a median of 0.99 times that limit, with four fifths between 0.78 and 1.22 times, and all between 0.3 and 2.5. Another 70 weak scatterers, whose limit is under 5 µΩ·cm, gave 0.8 to 2.3 times, and 34 that were run with spin 0.2 to 1.9. In semimetals and other hosts with few carriers, 46 gave 0.1 to 3.3 times. That leaves out the cases that we call unresolved and ten whose guests lay in another place, and no larger amount was compared. The functionals share these errors, so their spread is no bound on them. This method narrowly passed its lab check on crystals. r²SCAN (or PBEsol, for three with moments) was off by a factor of 1.32 on average, where our limit for passing is 1.35, against the measured residual resistivities of 21 crystals with 2 to 26% of vacancies or solutes. It gave 0.6 to 1.3 times the measured value, but 3.5 times for one nitride whose perfect crystal is unstable. It put in the right order all ten pairs that differ only in amount, and whose measured values differ by over 20%. None had interstitials or exchanged atoms, and none was of NiAl, TiN, Ru, Mo, Rh or Ir."], "members": [{"member": "3.0 for each 100 of all its sites, which is 6% of its Ir sites", "note": "In our other runs, in r²SCAN and PBEsol, this crystal distorted throughout a point defect's cell, so part of the value may come from the host's own distortion. A cell changed its shape by 6%, which a film's surroundings might not allow.", "r²SCAN": 141.0, "PBEsol": 137.0, "LDA": 135.0}, {"member": "6.0 for each 100 of all its sites, which is 12% of its Ir sites", "note": "In our other runs, in r²SCAN and PBEsol, this crystal distorted throughout a point defect's cell, so part of the value may come from the host's own distortion. A cell changed its shape by 8%, which a film's surroundings might not allow. So it may no longer have the named structure.", "r²SCAN": 265.0, "PBEsol": 258.0, "LDA": 255.0}, {"member": "12.0 for each 100 of all its sites, which is 24% of its Ir sites", "note": "Above about 300 µΩ·cm, localisation and the functionals' too small gaps matter, so the true value may be far higher. In our other runs, in r²SCAN and PBEsol, this crystal distorted throughout a point defect's cell, so part of the value may come from the host's own distortion. A cell changed its shape by 12%, which a film's surroundings might not allow. So it may no longer have the named structure.", "r²SCAN": 427.0, "PBEsol": 398.0, "LDA": 393.0}], "agreement": {"margin": 2.0, "all methods": {"on_each_member's_sign": {"agree": 3, "disagree": 0}, "on_each_pair's_order": {"agree": 3, "disagree": 0}}, "PBEsol against r²SCAN": {"on_each_member's_sign": {"agree": 3, "disagree": 0}, "on_each_pair's_order": {"agree": 3, "disagree": 0}, "mean_difference": -13.3, "mean_absolute_difference_as_percent_of_the_mean_size": 4.8, "mean_absolute_difference_in_changes_between_members_as_percent_of_their_mean_size": 8.7}, "LDA against r²SCAN": {"on_each_member's_sign": {"agree": 3, "disagree": 0}, "on_each_pair's_order": {"agree": 3, "disagree": 0}, "mean_difference": -16.7, "mean_absolute_difference_as_percent_of_the_mean_size": 6.0, "mean_absolute_difference_in_changes_between_members_as_percent_of_their_mean_size": 9.8}}}]}